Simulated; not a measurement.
{"formula": "Sr2ZnSn3", "space_group": "P6_3/mmc", "property": "orbital make-up of the electronic states", "method": {"name": "r²SCAN, with Löwdin's projections of the states", "program": "our DFT code", "known_error": "In our tests on 61 crystals, our DFT code and VASP agreed within 0.05 eV on a centre and 1 point on a share nine times in ten, but another choice of orbitals often changes a share by 10 to 60% of itself, and typically moves a centre by 0.1 eV, or by 0.3 for an early metal's d and 0.7 for a metal's p."}, "notes": ["Our DFT code projects the states on free atoms' orbitals, made orthogonal by Löwdin's method, and our own script averages over energy, so counts and shares are approximate.", "A shell's centre is the mean energy of the middle 80% of its filled states, over all its element's atoms, and its marks are the means around their 10% and 90% points. Its count includes its share of the bonds, so a formally empty shell has one too.", "In our tests against measurement (in arXiv:1505.05245 and arXiv:2007.11150), r²SCAN put the d states of Zn and Cd 1.6 to 3.2 eV too high.", "Energies are from the Fermi level, and states are counted down to −17 eV. A shell may have gaps between its marks, so its centre is a mean and needn't be a level. Weight in a distant band can pull a mark far out, and the centre too.", "Densities of states are of both spins, and are converged to about 5%, except beside narrow peaks and in dips. Those at the Fermi level are averaged over about 0.1 eV, so beside a steep edge they take in its tail.", "The rest of the states lies in shells that aren't named, such as most elements' outer s, or in no orbital, as between the atoms. Most metals' empty p shells aren't projected on, so their neighbours' counts and shares take in part of that weight.", "The empty d shell of Sr is projected on for the shares, and not for the counts.", "The d shell of Sr is wide enough to take in part of the neighbours' states, so its weight at the Fermi level can be too high.", "These states are calculated without spin–orbit coupling, which would split Sn 5p."], "values": {"filled_shells": {"Zn 3d": {"electrons_per_atom": 10.0, "centre_eV": -7.95, "lower_mark_eV": -8.2, "upper_mark_eV": -7.7}, "Sn 5s": {"electrons_per_atom": 1.6, "centre_eV": -7.84, "lower_mark_eV": -9.8, "upper_mark_eV": -4.1}, "Sn 5p": {"electrons_per_atom": 3.5, "centre_eV": -2.67, "lower_mark_eV": -6.1, "upper_mark_eV": -1.2}}, "states_at_the_fermi_level_per_eV_per_atom": 0.073, "mean_states_per_eV_per_atom_in_ranges_from_the_fermi_level": {"−1.5 to 0 eV": 0.29, "−0.3 to 0 eV": 0.037, "0 to 0.3 eV": 0.22, "0 to 1.5 eV": 0.56}, "shares_at_the_fermi_level_percent": {"Sr 4d": 45, "Sn 5p": 25, "Sn 5s": 10, "the rest": 20}, "states_at_the_fermi_level_per_eV_per_atom_of_its_element": {"Sr 4d": 0.099, "Zn 3d": 0.001, "Sn 5s": 0.014, "Sn 5p": 0.037}}, "structure": {"cell": {"a": 4.614, "c": 19.818}, "sites": [["Sr", "4e", 0, 0, 0.1352], ["Zn", "2c", "1/3", "2/3", 0.25], ["Sn", "2d", "1/3", "2/3", 0.75], ["Sn", "4f", "1/3", "2/3", 0.0303]], "relaxed_in": "r²SCAN", "starting_structure": "a calculated one, made by putting other elements into a structure from the Materials Project or the Crystallography Open Database and relaxing it with the learned potential PET-OMat"}, "ground_state": {"method": "r²SCAN", "program": "our DFT code", "energy_above_hull_meV_per_atom": 0, "magnetic_order": "none"}, "notes_on_the_results": {"notes": ["Within 1.5 eV of the Fermi level the density of states, per eV and atom and averaged over about 0.1 eV, is highest (0.95) at the upper end of that range. Within 1.5 eV of the Fermi level it is lowest (0.035) at −0.15 eV."]}, "run_times": {"this_property": ["Our DFT code, r²SCAN single point with density of states, 2 runs (12 atoms, 243 k-points, 1,156-point k-mesh for the density of states): 23 to 25 s each on 16 vCPUs (AMD EPYC).", "Of these, the runs added for the analysis of the shells (methods run: r²SCAN) used 6.7 vCPU-minutes.", "Of these, the runs added for the analysis of the Fermi level (methods run: r²SCAN) used 6.1 vCPU-minutes.", "A calculation may also rest on runs that weren't added for it."]}}